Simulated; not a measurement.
{"formula": "NaGe3P3", "space_group": "Pmc2_1", "property": "relaxed structure and ground state", "method": {"name": "SCAN", "program": "VASP 6.6.1", "in_general": "The crystal is relaxed with density functional theory in VASP, a plane-wave PAW code, using SCAN, a meta-GGA functional, with spin. DFT starts from a learned potential's guess (PET-MAD or PET-OMat) where that lies near the starting structure, and from the starting structure too where the guess goes far. A few collinear magnetic orders are tried wherever a moment survives, and the relaxation keeps the starting symmetry unless such an order lowers it. All this is at 0 K, for perfectly ordered crystals, without zero-point energy, spin–orbit coupling, a Hubbard U or long-range dispersion forces. VASP gives the energies, forces and stresses, and our own optimiser moves the atoms and the cell, with the stress corrected for the finite cutoff."}, "structure": {"cell": {"a": 3.626, "b": 8.364, "c": 10.412}, "sites": [["Na", "2a", 0, 0.1353, 0], ["Ge", "2a", 0, 0.2043, 0.2847], ["Ge", "2a", 0, 0.5022, 0.8516], ["Ge", "2b", 0.5, 0.3153, 0.5864], ["P", "2a", 0, 0.2701, 0.7224], ["P", "2b", 0.5, 0.1271, 0.4224], ["P", "2b", 0.5, 0.4337, 0.989]], "relaxed_in": "SCAN", "starting_structure": "a measured one from the Crystallography Open Database", "before_relaxation": {"space_group": "Pmc2_1", "cell": {"a": 3.628, "b": 8.407, "c": 10.332}, "sites": [["Na", "2a", 0, 0.13, 0], ["Ge", "2a", 0, 0.2058, 0.277], ["Ge", "2a", 0, 0.4969, 0.8549], ["Ge", "2b", 0.5, 0.3148, 0.588], ["P", "2a", 0, 0.2654, 0.7242], ["P", "2b", 0.5, 0.1288, 0.423], ["P", "2b", 0.5, 0.4323, 0.9948]]}}, "values": {"volume_Å3_per_atom": 22.55, "density_g_per_cm3": 3.51, "formation_energy_eV_per_atom": -0.208, "band_gap_eV": 1.34, "least_direct_gap_eV": 1.67, "magnetic_order": "none"}, "measured": ["Measured at 93 K: a = 3.628 Å, b = 8.407 Å and c = 10.332 Å (Feng et al., Dalton Transactions, 2011; COD 7017702). The relaxed volume is 0.2% larger. In the measured cell, the relaxed fractional coordinates put every atom within 0.09 Å of its measured place."], "notes_on_the_results": {"notes": ["Relaxed NaGe₃P₃: space group Pmc2_1, 14 atoms in the primitive cell, 22.55 Å³ per atom, 3.51 g/cm³", "Neighbours: Na has 5 P (2 at 2.96, 2 at 3.09 and 1 at 3.10 Å) and 1 Ge at 3.02 Å. Ge1 has 2 P at 2.40 Å, 1 Ge at 2.55 Å and 1 Na at 3.02 Å. Ge2 has 3 P (1 at 2.36 and 2 at 2.38 Å) and 1 Ge at 2.55 Å [GeP₃, with angles of 98 and 99°]. Ge3 has 4 P (1 at 2.32 and 3 at 2.33 Å) [GeP₄ tetrahedron, angles 102 to 114°]. P1 has 3 Ge (2 at 2.33 and 1 at 2.36 Å) and 1 Na at 3.10 Å. P2 and P3 have 3 Ge at 2.32 to 2.40 Å and 2 Na at 2.96 to 3.09 Å. The shortest Na–Na distance is 3.63 Å.", "Formation energy: −0.208 eV per atom, from bcc Na (space group Im-3m), Ge (space group Fd-3m) and black P (space group Cmce; measured enthalpies usually start from red P or else from white P, which lies higher).", "Magnetism: no moments survive from a start with parallel spins.", "Band gap (SCAN): 1.34 eV, indirect, from the zone-boundary point k = (0, 0.5, 0) to the zone-boundary point k = (0.5, 0, 0). The least direct gap is 1.67 eV, at a point near k = (0, 0, 0.44). Here k is in the reciprocal axes of the conventional cell."]}, "run_times": {"this_calculation": ["VASP, SCAN single point (14 atoms, 16 k-points, spin-polarised, light settings): 6.6 min on 4 vCPUs (Intel Xeon).", "VASP, SCAN single point (14 atoms, 72 k-points): 2.8 min on 16 vCPUs (AMD EPYC).", "The learned potential PET-OMat, finite-difference Hessian to precondition DFT's relaxation (14 atoms): 9 s on 4 vCPUs (AMD EPYC).", "VASP, SCAN relaxation (14 atoms, 16 k-points, 4 steps): 6.0 min on 16 vCPUs (AMD EPYC).", "VASP, SCAN single point with band energies (14 atoms, 32 k-points, bands at 105 k-points): 9.2 min on 16 vCPUs (AMD EPYC).", "Together these used 5.2 vCPU-hours."]}}